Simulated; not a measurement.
{"formula": "C13H14FNO7S", "space_group": "P2_1", "property": "orbital make-up of the electronic states", "method": {"name": "r²SCAN+rVV10, with Löwdin's projections of the states", "program": "our DFT code", "known_error": "In our tests on 61 crystals, our DFT code and VASP agreed within 0.05 eV on a centre and 1 point on a share nine times in ten, but another choice of orbitals often changes a share by 10 to 60% of itself, and typically moves a centre by 0.1 eV, or by 0.3 for an early metal's d and 0.7 for a metal's p."}, "notes": ["Our DFT code projects the states on free atoms' orbitals, made orthogonal by Löwdin's method, and our own script averages over energy, so counts and shares are approximate.", "A shell's centre is the mean energy of the middle 80% of its filled states, over all its element's atoms, and its marks are the means around their 10% and 90% points. Its count includes its share of the bonds, so a formally empty shell has one too.", "Energies are from the valence-band top, and states are counted down to −12 eV. A shell may have gaps between its marks, so its centre is a mean and needn't be a level. Weight in a distant band can pull a mark far out, and the centre too.", "The shares of the highest filled and the lowest empty state are means over any states that are degenerate with them. Those within 0.3 eV can differ, since a flatter band nearby can outweigh that state.", "The rest of the states lies in shells that aren't named, such as most elements' outer s, or in no orbital, as between the atoms.", "The remaining notes are on the crystal's structure and ground state.", "In a crystal of molecules, the gap in r²SCAN+rVV10 was typically 35 to 45% narrower than by G₀W₀ in our tests."], "caution": "Some of these results are doubtful; see the notes after them.", "structure": {"cell": {"a": 6.487, "b": 12.396, "c": 8.456, "beta": 95.93}, "sites": [["C", "2a", 0.0902, 0, 0.1903], ["C", "2a", 0.1032, 0.025, 0.3498], ["C", "2a", 0.1098, 0.893, 0.1405], ["C", "2a", 0.1349, 0.9434, 0.4635], ["C", "2a", 0.1335, 0.8113, 0.2514], ["C", "2a", 0.144, 0.8352, 0.4142], ["C", "2a", 0.1615, 0.9695, 0.6327], ["C", "2a", 0.3264, 0.3948, 0.3718], ["C", "2a", 0.3386, 0.3071, 0.4745], ["C", "2a", 0.3437, 0.4999, 0.4282], ["C", "2a", 0.3665, 0.3246, 0.6374], ["C", "2a", 0.3739, 0.518, 0.5913], ["C", "2a", 0.3837, 0.4298, 0.6919], ["H", "2a", 0.0837, 0.1071, 0.3888], ["H", "2a", 0.1083, 0.8747, 0.015], ["H", "2a", 0.1464, 0.7279, 0.2153], ["H", "2a", 0.172, 0.7869, 0.6253], ["H", "2a", 0.1709, 0.3205, 0.1767], ["H", "2a", 0.1971, 0.0838, 0.7835], ["H", "2a", 0.2546, 0.4441, 0.1379], ["H", "2a", 0.3263, 0.2257, 0.4281], ["H", "2a", 0.289, 0.7182, 0.8828], ["H", "2a", 0.3301, 0.5675, 0.3465], ["H", "2a", 0.3742, 0.2582, 0.721], ["H", "2a", 0.3854, 0.5988, 0.6401], ["H", "2a", 0.4208, 0.3348, 0.161], ["H", "2a", 0.511, 0.6709, 0.9342], ["O", "2a", -0.0011, 0.701, 0.8649], ["O", "2a", 0.1313, 0.5691, 0.0633], ["O", "2a", 0.1716, 0.8994, 0.7375], ["O", "2a", 0.166, 0.7539, 0.5179], ["O", "2a", 0.1784, 0.0732, 0.6651], ["O", "2a", 0.235, 0.1138, 0.9672], ["O", "2a", 0.4347, 0.7237, 0.8665], ["N", "2a", 0.2923, 0.3743, 0.2009], ["S", "2a", 0.0447, 0.1025, 0.0477], ["F", "2a", 0.4096, 0.4467, 0.8502]], "relaxed_in": "r²SCAN+rVV10", "starting_structure": "a measured one from the Crystallography Open Database"}, "values": {"filled_shells": {"C 2p": {"electrons_per_atom": 2.7, "centre_eV": -4.82, "lower_mark_eV": -9.7, "upper_mark_eV": -0.7}, "H 1s": {"electrons_per_atom": 0.5, "centre_eV": -6.53, "lower_mark_eV": -9.9, "upper_mark_eV": -3.3}, "O 2p": {"electrons_per_atom": 4.8, "centre_eV": -3.83, "lower_mark_eV": -8.0, "upper_mark_eV": -1.3}, "N 2p": {"electrons_per_atom": 3.9, "centre_eV": -7.64, "lower_mark_eV": -9.5, "upper_mark_eV": -4.2}, "S 3p": {"electrons_per_atom": 1.5, "centre_eV": -6.95, "lower_mark_eV": -10.4, "upper_mark_eV": -4.5}, "F 2p": {"electrons_per_atom": 5.3, "centre_eV": -5.55, "lower_mark_eV": -8.8, "upper_mark_eV": -2.7}}, "shares_within_0.3_eV_of_the_valence_band_top_percent": {"C 2p": 68, "O 2p": 29, "F 2p": 1, "the rest": 1}, "shares_within_0.3_eV_of_the_conduction_band_bottom_percent": {"C 2p": 77, "O 2p": 18, "H 1s": 1, "the rest": 4}, "shares_of_the_highest_filled_state_percent": {"C 2p": 69, "O 2p": 28, "F 2p": 2, "the rest": 1}, "shares_of_the_lowest_empty_state_percent": {"C 2p": 76, "O 2p": 18, "H 1s": 1, "the rest": 4}}, "ground_state": {"method": "r²SCAN+rVV10", "program": "our DFT code", "energy_above_hull_meV_per_atom": 184, "magnetic_order": "none"}, "notes_on_the_results": {"notes": ["What a shell has below the lowest energy that is counted, as in the 2s bands of N, O and F, is left out, so its count can be short. That limit may run through a band here, so the marks and centres of S 3p may depend on it.", "The remaining notes are on the crystal's structure and ground state.", "Its volume ends 6% smaller than in the measured structure from which it began. The calculation leaves out thermal and zero-point expansion."]}, "run_times": {"this_property": ["Our DFT code, r²SCAN+rVV10 single point with density of states (74 atoms, 36 k-points, 315-point k-mesh for the density of states): 6.9 min on 16 vCPUs (Intel Xeon)."]}}